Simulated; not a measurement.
{"formula": "InP", "space_group": "F-43m", "property": "point defect", "of": {"defect": "Cr on In's site"}, "method": {"name": "HSE06 supercell at one k-point, with the atoms relaxed from where r²SCAN+rVV10 left them after a search in PBEsol, and corrected for its size, with r²SCAN+rVV10's changes of energy in a larger supercell of 128 atoms", "program": "VASP 6.6.1, with our DFT code for the band gap and the permittivities, our DFT code for the step to the valence-band top, and pydefect 0.10.1 for the correction", "known_error": "Twelve levels of V to Ni in five semiconductors, none an oxide or halide, lay 0.2 eV too near the valence band on average and up to 0.75; those tests had no larger supercell and no relaxation in the hybrid. Any check of this hybrid's levels against measurement, here or in the notes, used r²SCAN's step from the supercell's highest filled level to the valence-band top. None was repeated with the hybrid's own step, which is used here. That step is calculated in our DFT code, and is taken to be the same in VASP."}, "notes": ["Charges from +3 to −3 were calculated, in a supercell of 54 atoms whose images lie 12.5 Å apart. There, at one mean-value k-point, away from Γ, VASP relaxed 37 defect structures with PBEsol, and then, with r²SCAN+rVV10, the best at each charge that the defect held. A relaxation stops, often at its first step in the second functional, once it is predicted to gain under 4 meV more in the first or 8 meV in the second, and that gain is counted. One that runs out of steps may have up to 50 meV left. The size correction (after Kumagai and Oba) uses a static permittivity of 12.5.", "Where Cr has a partly filled d or f shell, its levels are less sure, since its starting structures and spins are r²SCAN's, and a hybrid too can misplace such a shell.", "Only the nearest neighbours are listed, so longer bonds may be left out."], "caution": "The crystal's structure or ground state is in some doubt; see the notes after the results.", "structure": {"cell": {"a": 5.886}, "sites": [["In", "4a", 0, 0, 0], ["P", "4c", 0.25, 0.25, 0.25]], "relaxed_in": "r²SCAN+rVV10", "starting_structure": "a measured one from the Crystallography Open Database"}, "values": {"host_band_gap_eV": 1.42, "stable_charges": [1, 0, -1], "transition_levels": [{"charges": "+1/0", "above_valence_band_eV": 0.15, "below_conduction_band_eV": 1.26}, {"charges": "0/-1", "above_valence_band_eV": 0.81, "below_conduction_band_eV": 0.6}], "capture_of_a_carrier": {"charge_before": -1, "captures": "hole", "zero_phonon_line_eV": 0.81, "relaxation_energy_eV": 0.17, "mean_phonon_energy_meV": 26, "huang_rhys_factor": null, "classical_barrier_to_nonradiative_capture_eV": null, "emission_peak_if_radiative_eV": 0.65, "emission_width_at_300_K_eV": 0.23}}, "measured": ["Measured on InP (F-43m): defect level above the valence band 0.56 eV (for Cr, donor, substitutional, temperature-dependent Hall effect).", "Measured on InP (F-43m): defect level above the valence band 0.96 eV (for Cr, acceptor, substitutional, PICTS).", "Measured on InP (F-43m): defect level above the valence band 0.61 eV (for Cr, donor, Cr4+/Cr3+, DLTS and DLOS).", "Measured on InP (F-43m): defect level above the valence band 0.56 eV (for Cr, donor, Cr4+/Cr3+, temperature-dependent Hall effect).", "Measured on InP (F-43m): defect level above the valence band 0.96 eV (for Cr, deep acceptor).", "Measured on InP (F-43m): defect level below the conduction band 0.39 eV (for Cr, acceptor, isolated substitutional, temperature-dependent resistivity and Hall).", "Measured on InP (F-43m): defect level below the conduction band 400 meV (for Cr, acceptor)."], "ground_state": {"method": "r²SCAN+rVV10", "program": "our DFT code", "energy_above_hull_meV_per_atom": 0, "magnetic_order": "none"}, "notes_on_the_results": {"notes": ["VASP then relaxed the perfect cell and six of the defect's structures in HSE06, on the same lattice but without dispersion forces. The perfect cell's atoms hardly moved. The valence-band top is the perfect cell's highest level, moved by HSE06's own step from its k-point to the true top, and the gap of 1.4 eV is HSE06's by our DFT code. The step from the perfect cell's highest filled level to the valence-band top is 0.14 eV, by two HSE06 runs in our DFT code on r²SCAN+rVV10's structures: the perfect supercell at its one k-point, and the crystal's own cell on a k-mesh. Having only one k-point shifts that level, usually downwards through the exact exchange, and counting the step from it cancels that error.", "With r²SCAN+rVV10, VASP also relaxed the states that are stable or nearly so in a larger supercell, of 128 atoms whose images lie 16.6 Å apart, and corrected them likewise. That changed their energies by −0.07 eV at +1, +0.05 eV at 0 and +0.07 eV at −1. HSE06 wasn't run in that cell, and its energies at those charges are given the same changes. A still larger cell might move a level by up to as much again, either way.", "As the Fermi level rises through the gap, the defect's charge goes from +1 to 0, then −1. (+1/0) lies 0.15 eV above the valence-band top and 1.26 eV below the conduction-band bottom. (0/−1) lies 0.81 eV above the valence-band top and 0.60 eV below the conduction-band bottom.", "Counting from the valence-band top, the study from r²SCAN+rVV10's energies, in the same gap, has (+1/0) at 0.43 eV; (0/−1) at 1.06 eV.", "At a charge of +1, with two unpaired electrons and 80% of the atoms' spin on one Cr, it has 4 P at 2.37 Å, where In had 4 P at 2.55 Å. At a charge of 0, with three unpaired electrons and 86% of the atoms' spin on one Cr, it has 4 P at 2.41 Å, where In had 4 P at 2.55 Å. At a charge of −1, with four unpaired electrons and 90% of the atoms' spin on one Cr, it has 4 P at 2.42 to 2.46 Å, where In had 4 P at 2.55 Å.", "In HSE06 some of the charge is in a band at a charge of −3, so that state is left out.", "The defect's own relaxation in HSE06 gained 0.04 eV at +3, 0.03 eV at +1, 0.04 eV at 0, 0.05 eV at −1 and 0.03 eV at −2.", "At a charge of −1 the defect can capture a hole from the valence-band top, which frees 0.81 eV. The atoms then move, by 2.7 amu^½ Å in mass-weighted distance, and give 0.17 eV to phonons, so the emission peaks at 0.65 eV. Of that relaxation, 0.04 eV is the correction for the cell's size, mostly for the ions' polarisation beyond it. The motion and its forces are only those within the cell. By the forces that set off that motion, the phonons' mean energy is 26 meV. That makes the band 0.15 eV wide at half its height in the cold, and 0.23 eV at 300 K. The classical barrier to capture and the Huang–Rhys factor are too sensitive to the small forces that were left on the initial structure to be given. Any error in HSE06's gap passes into these energies. Stiff modes rule the phonons' mean energy, so a Huang–Rhys factor made from it would be a lower bound. This isn't the light of a transition within Cr's own d or f shells, which wasn't calculated. In our one test, HSE06 put the emission of C in GaN 0.6 eV too low.", "The remaining notes are on the crystal's structure and ground state.", "At its size, the gap in r²SCAN+rVV10 is typically 20 to 40% too narrow, by our tests, and can be under half the real one."]}, "run_times": {"this_property": ["Our DFT code, r²SCAN single point, 2 runs (2 atoms): 2 s (6×6×6 k-mesh) and 3 s (9×9×9 k-mesh) on 4 vCPUs (Intel Xeon).", "Our DFT code, r²SCAN single point with band energies, 3 runs (2 atoms): from 4 s (7×7×7 k-mesh, bands at 4 k-points) to 7 s (6×6×6 k-mesh, bands at 45 k-points) on 4 vCPUs, summing to 17 s.", "Our DFT code, HSE06 single point with band energies (2 atoms, 7×7×7 k-mesh, bands at 2 k-points): 11 s on 16 vCPUs (AMD EPYC).", "Our DFT code, r²SCAN DFPT Γ-point phonons, permittivity and Born charges with their ground state (2 atoms, 432 k-points, 2,000-point k-mesh for the density and further k-points of its own for the field's response): 14 s on 4 vCPUs (AMD EPYC).", "pydefect, finite-size charge corrections, 48 runs: 2 to 6 s each on 4 vCPUs, summing to 1.9 min.", "Our DFT code, HSE06 single point of the perfect supercell for the step to the valence-band top (54 atoms, 1 k-point): 25 s on 16 vCPUs (Intel Xeon).", "Our DFT code, HSE06 single point with band edges for the step to the valence-band top (2 atoms, 576 k-points): 11 s on 16 vCPUs (Intel Xeon).", "Its runs, timed or not, include those on the perfect crystal, and the semilocal search for the defect's structures."]}}